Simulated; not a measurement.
{"formula": "ZnTe", "space_group": "F-43m", "property": "point defect", "of": {"defect": "interstitial Fe"}, "method": {"name": "DD-RSH-CAM supercell at one k-point, with the atoms relaxed from where r²SCAN+rVV10 left them after a search in PBEsol, and corrected for its size, with r²SCAN+rVV10's changes of energy in a larger supercell of 128 atoms", "program": "VASP 6.6.1, with our DFT code for the band gap and the permittivities, and pydefect 0.10.1 for the correction", "known_error": "Only four levels of V to Ni in semiconductors were checked, which were 0.5 eV from measured ones on average and up to 1.2; those tests had no larger supercell and no relaxation in the hybrid. This method failed a later check on impurities of many sorts, though it would have passed without the cases in Ge. It missed 6 of 24 measured levels, and we allowed at most a fifth. With each missed one put at a band edge, it was off by 19% of the gap on average, and a guess of mid-gap by 28%. That leaves out 82 more, which it hadn't settled or hadn't been run for. Of the 17 in hosts other than Ge it missed 3, and was off by 14%, against that guess's 25%."}, "notes": ["Charges from +4 to −4 were calculated, in a supercell of 54 atoms whose images lie 12.9 Å apart. There, at one mean-value k-point, away from Γ, VASP relaxed 48 defect structures with PBEsol, and then, with r²SCAN+rVV10, the best at each charge that the defect held. A relaxation stops, often at its first step in the second functional, once it is predicted to gain under 4 meV more in the first or 8 meV in the second, and that gain is counted. One that runs out of steps may have up to 50 meV left. The size correction (after Kumagai and Oba) uses a static permittivity of 10.3.", "Only its likeliest places were calculated, so a lower one may have been missed.", "The remaining notes are on the crystal's structure and ground state.", "The gap in r²SCAN+rVV10 is typically 20 to 30% too narrow, by our tests.", "With spin–orbit coupling a gap in r²SCAN+rVV10 is usually too narrow, so it needn't be nearer the real one than the gap without."], "caution": "Some of these results are doubtful; see the notes after them.", "values": {"stable_charges": null, "transition_levels": null}, "structure": {"cell": {"a": 6.082}, "sites": [["Zn", "4a", 0, 0, 0], ["Te", "4c", 0.25, 0.25, 0.25]], "relaxed_in": "r²SCAN+rVV10", "starting_structure": "a measured one from the Crystallography Open Database"}, "ground_state": {"method": "r²SCAN+rVV10", "program": "our DFT code", "energy_above_hull_meV_per_atom": 0, "magnetic_order": "none"}, "notes_on_the_results": {"notes": ["VASP then relaxed the perfect cell and ten of the defect's structures in DD-RSH-CAM, on the same lattice but without dispersion forces. The perfect cell's atoms hardly moved. The valence-band top is the perfect cell's highest level, moved by r²SCAN's step from its k-point to the true top, and the gap of 2.8 eV is DD-RSH-CAM's by our DFT code. These values leave out spin–orbit coupling, which narrows the ground state's gap by 0.28 eV. DD-RSH-CAM's share of exact exchange falls from 100% at short range to 13% at long range, which is the inverse of the crystal's electronic permittivity, and is half way between at 0.4 Å.", "With r²SCAN+rVV10, VASP also relaxed the states that are stable or nearly so in a larger supercell, of 128 atoms whose images lie 17.2 Å apart, and corrected them likewise. That changed their energies by −0.01 eV at +2, 0.00 eV at +1, 0.00 eV at 0 and +0.04 eV at −1. DD-RSH-CAM wasn't run in that cell, and its energies at those charges are given the same changes.", "Its levels in DD-RSH-CAM aren't settled, since not every run finished soundly.", "Counting from the valence-band top, the study from r²SCAN+rVV10's energies, in HSE06's gap of 2.3 eV, has (+2/+1) at 0.16 eV; (+1/0) at 1.70 eV; (0/−1) at 2.06 eV. That puts (+2/+1) 2.16 eV, (+1/0) 0.62 eV and (0/−1) 0.26 eV below HSE06's conduction-band bottom.", "These further numbers aren't settled. By DD-RSH-CAM's own states, at +4, +2, +1, 0, −1, −3 and −4, (+2/+1) lies 1.22 eV below the conduction-band bottom, and (+1/−1) lies 0.26 eV below the conduction-band bottom.", "This defect has no settled list of stable charges in HSE06 or DD-RSH-CAM, so the functionals aren't compared on those, or on whether it has donor or acceptor levels. The one level that can be compared is (+2/+1): r²SCAN+rVV10 and HSE06 put it 7% and 14% of the way up their gaps, and differ by 7% of the gap. Levels that aren't settled in HSE06 or DD-RSH-CAM are left out of this comparison, and the functionals may differ more on those. These results aren't independent: each hybrid starts from r²SCAN+rVV10's structures and spins and tries no other charge, and r²SCAN+rVV10 takes HSE06's band edges.", "Across a series of dopants between the atoms in this crystal, r²SCAN+rVV10 and HSE06 mostly agree on the trend of the levels that both give as values. Among 5 dopants, 12 pairs of those levels have the same charges and lie at least 5% of the gap apart in some functional, and both put 11 of these pairs in the same order. That leaves out any level that one of them doesn't settle, on which they may agree less. DD-RSH-CAM has too few of those levels to be compared."]}, "run_times": {"this_property": ["Our DFT code, r²SCAN DFPT permittivity and Born charges with their ground state (2 atoms, 7×7×7 k-mesh, further k-points of its own for the field's response): 11 s on 4 vCPUs (AMD EPYC).", "Our DFT code, RPA@r²SCAN dielectric matrix at one q-point with its ground state (2 atoms, 2×2×2 k-mesh, 505 empty bands, 150 eV screening cutoff): 3 s on 4 vCPUs (AMD EPYC).", "Our DFT code, DD-RSH-CAM single point (2 atoms, 6×6×6 k-mesh): 6 s on 16 vCPUs (AMD EPYC).", "Our DFT code, DD-RSH-CAM's screened stand-in single point with band energies (2 atoms, 6×6×6 k-mesh, bands at 3 k-points): 15 s on 16 vCPUs (AMD EPYC).", "Our DFT code, r²SCAN single point, 2 runs (2 atoms): 4 s (6×6×6 k-mesh) and 5 s (9×9×9 k-mesh) on 4 vCPUs (AMD EPYC).", "Our DFT code, r²SCAN single point with band energies, 3 runs (2 atoms): from 3 s (6×6×6 k-mesh, bands at 9 k-points) to 4 s (6×6×6 k-mesh, bands at 45 k-points) on 4 vCPUs (AMD EPYC), summing to 10 s.", "Our DFT code, HSE06 single point with band energies (2 atoms, 6×6×6 k-mesh, bands at 3 k-points): 14 s on 16 vCPUs (AMD EPYC).", "Our DFT code, r²SCAN DFPT Γ-point phonons, permittivity and Born charges with their ground state (2 atoms, 7×7×7 k-mesh, further k-points of its own for the field's response): 13 s on 4 vCPUs (AMD EPYC).", "pydefect, finite-size charge corrections, 61 runs: 1 to 3 s each on 4 vCPUs, summing to 2.2 min.", "Its runs, timed or not, include those on the perfect crystal, and the semilocal search for the defect's structures."]}}